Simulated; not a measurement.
{"material": "amorphous Si₀.₇Al₀.₃O₁.₈₅ on monolayer MoS₂", "family": "amorphous insulators on monolayer channels", "design": {"channel": "MoS2", "host": "Si", "guest": "Al", "share": 0.3, "nitrogen": 0}, "what": "one periodic stack of amorphous Si₀.₇Al₀.₃O₁.₈₅ and monolayer MoS₂, with two interfaces", "formula": "Al14Mo12H8O89S24Si32", "method": "A stack is periodic, with one perfect trigonal prismatic sheet of 12 formula units between the two faces of a film of the insulator. The film was melted and quenched alone by the learned potential PET-MAD, with every mass set to 25 u, and four hydrogens on each face, which extra anions balance (two H₂O in an oxide). Restraints kept it within 21 Å, the anions apart, and each hydrogen on an anion near its face. That potential, with D3's dispersion, laid the sheet on the film and set the stack's height. Then r²SCAN+rVV10 relaxed its atoms for up to about eight steps at Γ, and r²SCAN at one other k-point lined up the sheet and the film's middle by the potentials at their atoms. The insulator's edges are medians over 6 cells of the glass alone, which PET-MAD quenched and r²SCAN relaxed. They are from PBE0 with 1/ε∞ of exact exchange, in one snapshot of PET-MAD's zero-point and 300 K vibrations. The sheet is cut from the 2H crystal, as r²SCAN+rVV10 relaxes that. Its edges are the free sheet's in HSE06, each moved as spin–orbit coupling moves r²SCAN's. The code is our DFT code, but for the crystal, the spin–orbit shifts and the glass's ε∞, which are VASP's.", "check_against_measurements": {"summary": "This method failed its check, against 20 barriers for holes by photoemission on MoS₂ and WS₂ of one or more layers. A change of insulator was 1.31 eV off (root mean square), where 0.5 was allowed and predicting no change gives 1.28. The values were 1.0 eV off, and the worst, one each of TiO₂ and ZnO, 2.5 eV. Three changes of channel on silica were 0.95 eV off, against 0.57. Six conduction edges by internal photoemission were from 0.4 eV too low to 1.4 eV too high. These figures are from before hydrogen was tethered to the anions in the melt. The channel's gap, which the barrier for electrons subtracts, is unchecked, as are the density, the permittivity and the bonds.", "properties": {}}, "caveats": ["The barriers rest on the dipoles of the film's faces, which the potential and the assumed amount of hydrogen set, and the standard errors leave that out. The potential feels no long-range field, and nothing keeps a film unpolarised. So a stack's barriers are for the film's middle, between faces whose own can differ by 2 eV. An insulator that is grown on a sheet may meet it quite differently, and its screening of the sheet's gap isn't included.", "A stack has a gap if r²SCAN gives it over 0.3 eV at its one k-point. The others are averaged in, and the mean is unsound if they are the majority.", "By our own rule, a cell is partly crystallised if its cations' strongest Bragg peak is over half a perfect crystal's. Glassy ones have 0.15 to 0.4 of it, and some lie between.", "The hybrid's gaps of these glasses can miss those of real films by about 2 eV either way. Silica's is 9.9 eV against a measured 8.9 (Afanas'ev and Stesmans, 2000).", "The quick quench leaves defects in some films, such as molecules of water, or silicon with under four anions."], "against_photoemission": "This very pair wasn't compared. In the check's SiO₂ on monolayer MoS₂, the insulator's conduction edge over the channel's valence edge is 1.41 eV above one group's measured value. In the check's SiO₂ on multilayer MoS₂, the insulator's conduction edge over the channel's valence edge is 0.97 eV above one group's measured value. This design may miss by another amount.", "this_stack": {"electron_barrier_ev": 2.26, "hole_barrier_ev": 4.59, "r2scan_gap_at_one_k_point_ev": 2.132}, "mean_of_all_stacks": {"electron_barrier_ev": 3.076, "hole_barrier_ev": 3.774, "percent_with_a_gap": 93.75}, "partly_crystallised": false, "strongest_bragg_peak_of_the_cations": 0.196, "closest_pair_across_without_hydrogen": {"atoms": "S–O", "angstrom": 2.91}, "hydrogens_on_no_anion": 0, "oxygens_with_two_or_more_hydrogens": 1, "silicons_with_under_four_anions": 0, "quench_ps": 14.1, "structure_from_learned_potential": {"lattice_angstrom": [[11.0, 0.0, 0.0], [-5.5, 9.526, 0.0], [0.0, 0.0, 26.914]], "sites_fractional": [["Mo", 0.1813, 0.6727, 0.0624], ["S", 0.8465, 0.34, 0.0041], ["S", 0.8465, 0.3379, 0.1194], ["Mo", 0.348, 0.005, 0.0609], ["S", 0.0138, 0.673, 0.0059], ["S", 0.0138, 0.6728, 0.1203], ["Mo", 0.1812, 0.1723, 0.0611], ["S", 0.8472, 0.8385, 0.0042], ["S", 0.8462, 0.8397, 0.1196], ["Mo", 0.3478, 0.5057, 0.0615], ["S", 0.0137, 0.172, 0.0037], ["S", 0.0138, 0.1732, 0.1185], ["Mo", 0.5133, 0.8384, 0.0614], ["S", 0.1807, 0.5066, 0.004], ["S", 0.1803, 0.5046, 0.1194], ["Mo", 0.5137, 0.3387, 0.0612], ["S", 0.1799, 0.0044, 0.0036], ["S", 0.1839, 0.0067, 0.1183], ["Mo", 0.6798, 0.6722, 0.0617], ["S", 0.3477, 0.3393, 0.0034], ["S", 0.3477, 0.3387, 0.1189], ["Mo", 0.8463, 0.0054, 0.0614], ["S", 0.5141, 0.6724, 0.0037], ["S", 0.514, 0.673, 0.1193], ["Mo", 0.6795, 0.1715, 0.0614], ["S", 0.3464, 0.8374, 0.0037], ["S", 0.3486, 0.8405, 0.1195], ["Mo", 0.8462, 0.5056, 0.0624], ["S", 0.5139, 0.1724, 0.0034], ["S", 0.5133, 0.1722, 0.119], ["Mo", 0.0141, 0.8396, 0.0624], ["S", 0.681, 0.5062, 0.0041], ["S", 0.6787, 0.5054, 0.1195], ["Mo", 0.0135, 0.339, 0.0613], ["S", 0.6797, 0.005, 0.0036], ["S", 0.6797, 0.0053, 0.1193], ["O", 0.9235, 0.2396, 0.894], ["O", 0.9697, 0.4512, 0.8353], ["O", 0.7848, 0.0531, 0.4407], ["O", 0.2981, 0.5614, 0.5037], ["O", 0.8307, 0.9799, 0.2883], ["Al", 0.4632, 0.3681, 0.5113], ["O", 0.1513, 0.8116, 0.6135], ["O", 0.193, 0.9031, 0.2472], ["O", 0.9248, 0.6672, 0.8126], ["O", 0.9547, 0.8511, 0.3354], ["Si", 0.1645, 0.7174, 0.3906], ["Al", 0.696, 0.6401, 0.4598], ["Si", 0.5268, 0.2685, 0.4051], ["Si", 0.4629, 0.2854, 0.685], ["Si", 0.533, 0.4818, 0.7703], ["Si", 0.5001, 0.9961, 0.8311], ["O", 0.6625, 0.0425, 0.8245], ["Si", 0.8285, 0.123, 0.2708], ["O", 0.5673, 0.3301, 0.4635], ["Si", 0.8547, 0.6527, 0.7583], ["O", 0.1447, 0.588, 0.3572], ["O", 0.432, 0.8591, 0.8656], ["Si", 0.125, 0.7344, 0.5581], ["O", 0.0301, 0.0104, 0.5664], ["O", 0.1274, 0.4931, 0.7516], ["O", 0.8334, 0.3536, 0.4856], ["Si", 0.2207, 0.4242, 0.5376], ["Al", 0.8659, 0.1703, 0.3844], ["Si", 0.7064, 0.1019, 0.5923], ["O", 0.3413, 0.2725, 0.6494], ["Si", 0.4264, 0.991, 0.3617], ["Si", 0.0236, 0.3434, 0.8502], ["Si", 0.3327, 0.7207, 0.4897], ["O", 0.6219, 0.1209, 0.7316], ["O", 0.4853, 0.3773, 0.3772], ["O", 0.1792, 0.716, 0.8227], ["O", 0.0134, 0.7085, 0.3953], ["O", 0.6943, 0.3107, 0.3988], ["O", 0.5275, 0.0769, 0.4842], ["Si", 0.9846, 0.4596, 0.7182], ["Si", 0.0652, 0.1058, 0.7973], ["O", 0.7423, 0.5201, 0.5916], ["Si", 0.1579, 0.4487, 0.3606], ["Al", 0.9365, 0.3916, 0.5383], ["O", 0.0189, 0.329, 0.387], ["O", 0.0088, 0.6386, 0.9011], ["O", 0.8843, 0.2907, 0.7173], ["O", 0.0308, 0.5659, 0.558], ["O", 0.9818, 0.2144, 0.2444], ["Si", 0.6691, 0.6114, 0.5776], ["Al", 0.387, 0.197, 0.8117], ["O", 0.7881, 0.0267, 0.5681], ["O", 0.261, 0.3155, 0.2347], ["Si", 0.873, 0.9451, 0.5905], ["O", 0.1994, 0.4229, 0.3055], ["O", 0.2332, 0.4723, 0.5986], ["O", 0.522, 0.266, 0.5518], ["O", 0.7925, 0.1761, 0.3255], ["Si", 0.4603, 0.096, 0.5342], ["O", 0.6922, 0.6092, 0.773], ["O", 0.325, 0.36, 0.5522], ["Si", 0.745, 0.3977, 0.4524], ["O", 0.3739, 0.7084, 0.7483], ["O", 0.7862, 0.2777, 0.5815], ["O", 0.4789, 0.4955, 0.2915], ["O", 0.5822, 0.2721, 0.6552], ["Al", 0.3663, 0.4209, 0.6187], ["Si", 0.2469, 0.8187, 0.6603], ["O", 0.5428, 0.0513, 0.5772], ["O", 0.1068, 0.1118, 0.3001], ["Si", 0.2112, 0.5488, 0.6464], ["O", 0.2812, 0.7785, 0.5366], ["Al", 0.6388, 0.1878, 0.2897], ["O", 0.2923, 0.4927, 0.6839], ["O", 0.461, 0.1142, 0.8434], ["O", 0.233, 0.7136, 0.4435], ["O", 0.0711, 0.0879, 0.7386], ["Al", 0.8134, 0.0486, 0.8054], ["Al", 0.5917, 0.9788, 0.4521], ["O", 0.9439, 0.0567, 0.3769], ["O", 0.9198, 0.9771, 0.8201], ["O", 0.8878, 0.9608, 0.649], ["O", 0.799, 0.0244, 0.7375], ["O", 0.9957, 0.2217, 0.8072], ["O", 0.5286, 0.4315, 0.7135], ["O", 0.4109, 0.1138, 0.3927], ["O", 0.3888, 0.9696, 0.6727], ["O", 0.7207, 0.0872, 0.651], ["O", 0.4025, 0.9451, 0.7742], ["O", 0.1698, 0.7718, 0.7134], ["O", 0.7965, 0.56, 0.4522], ["O", 0.4979, 0.8149, 0.4805], ["Si", 0.415, 0.4573, 0.4149], ["Si", 0.332, 0.4611, 0.268], ["Si", 0.9592, 0.9949, 0.3231], ["O", 0.7081, 0.1316, 0.2405], ["O", 0.5326, 0.565, 0.6115], ["O", 0.5392, 0.9671, 0.3909], ["O", 0.8288, 0.7949, 0.4251], ["Al", 0.6625, 0.3407, 0.5985], ["Si", 0.1136, 0.978, 0.5223], ["O", 0.0586, 0.8097, 0.5244], ["Si", 0.457, 0.0472, 0.7241], ["Al", 0.6023, 0.4647, 0.32], ["O", 0.0777, 0.0533, 0.2065], ["O", 0.0563, 0.0166, 0.4726], ["Si", 0.8826, 0.7249, 0.3766], ["Al", 0.9089, 0.9817, 0.4379], ["O", 0.0513, 0.4965, 0.6616], ["O", 0.2148, 0.1568, 0.8226], ["Si", 0.761, 0.1325, 0.7075], ["O", 0.3048, 0.7147, 0.6422], ["O", 0.2681, 0.8595, 0.3609], ["O", 0.9061, 0.7918, 0.7263], ["O", 0.3541, 0.3509, 0.4607], ["O", 0.5085, 0.3702, 0.8122], ["Al", 0.9205, 0.9514, 0.7107], ["Si", 0.0207, 0.6187, 0.842], ["Al", 0.259, 0.7644, 0.7658], ["O", 0.7757, 0.7796, 0.5731], ["O", 0.8942, 0.5359, 0.7317], ["O", 0.4084, 0.1656, 0.7338], ["O", 0.551, 0.604, 0.4259], ["Si", 0.2982, 0.5434, 0.7428], ["O", 0.6343, 0.339, 0.2965], ["O", 0.7499, 0.5993, 0.3506], ["O", 0.2965, 0.4808, 0.3917], ["O", 0.6085, 0.559, 0.5191], ["O", 0.1896, 0.4339, 0.862], ["O", 0.0562, 0.3316, 0.5294], ["O", 0.4774, 0.0452, 0.3065], ["O", 0.3604, 0.5938, 0.233], ["Si", 0.1104, 0.1789, 0.2452], ["O", 0.3888, 0.4935, 0.7748], ["O", 0.2904, 0.0513, 0.5294], ["H", 0.1413, 0.8602, 0.2772], ["H", 0.2896, 0.9555, 0.2585], ["H", 0.118, 0.9957, 0.2179], ["H", 0.278, 0.5974, 0.2238], ["H", 0.2464, 0.3901, 0.8597], ["H", 0.8873, 0.2765, 0.9188], ["H", 0.3307, 0.7979, 0.8637], ["H", 0.9996, 0.7179, 0.9104]]}, "structure_after_r2scan": {"lattice_angstrom": [[11.0, 0.0, 0.0], [-5.5, 9.526, 0.0], [0.0, 0.0, 26.914]], "sites_fractional": [["Mo", 0.2295, 0.7173, 0.0613], ["S", 0.8948, 0.3829, 0.003], ["S", 0.8954, 0.383, 0.119], ["Mo", 0.3962, 0.05, 0.0608], ["S", 0.063, 0.7193, 0.0044], ["S", 0.062, 0.7168, 0.1194], ["Mo", 0.2294, 0.2171, 0.0612], ["S", 0.8961, 0.8836, 0.003], ["S", 0.8935, 0.8824, 0.1189], ["Mo", 0.3956, 0.55, 0.0609], ["S", 0.0628, 0.2164, 0.0029], ["S", 0.0622, 0.2178, 0.1186], ["Mo", 0.5622, 0.883, 0.061], ["S", 0.229, 0.5508, 0.0029], ["S", 0.2283, 0.5495, 0.1189], ["Mo", 0.5624, 0.3833, 0.0608], ["S", 0.2289, 0.0501, 0.0032], ["S", 0.2315, 0.0513, 0.1189], ["Mo", 0.7285, 0.7162, 0.0607], ["S", 0.3955, 0.3833, 0.0029], ["S", 0.3964, 0.3839, 0.1191], ["Mo", 0.8955, 0.0499, 0.061], ["S", 0.5619, 0.7164, 0.0028], ["S", 0.5622, 0.7162, 0.119], ["Mo", 0.7287, 0.2161, 0.0611], ["S", 0.3957, 0.8831, 0.0029], ["S", 0.3963, 0.8837, 0.1193], ["Mo", 0.8952, 0.55, 0.061], ["S", 0.5625, 0.2165, 0.0029], ["S", 0.5625, 0.2168, 0.1191], ["Mo", 0.0624, 0.8847, 0.0618], ["S", 0.729, 0.5499, 0.0027], ["S", 0.7286, 0.5499, 0.119], ["Mo", 0.062, 0.3834, 0.0606], ["S", 0.7288, 0.0495, 0.003], ["S", 0.7289, 0.0496, 0.1191], ["O", 0.9079, 0.2314, 0.8934], ["O", 0.95, 0.4329, 0.8279], ["O", 0.7725, 0.0418, 0.4409], ["O", 0.2847, 0.5506, 0.5035], ["O", 0.8179, 0.97, 0.2881], ["Al", 0.4506, 0.3573, 0.5115], ["O", 0.1354, 0.7989, 0.6138], ["O", 0.1967, 0.9093, 0.2463], ["O", 0.9119, 0.6554, 0.8132], ["O", 0.9412, 0.8407, 0.3351], ["Si", 0.1521, 0.7077, 0.3911], ["Al", 0.6844, 0.6281, 0.4601], ["Si", 0.5156, 0.2584, 0.405], ["Si", 0.4509, 0.2739, 0.685], ["Si", 0.5223, 0.4697, 0.7699], ["Si", 0.4863, 0.9838, 0.8312], ["O", 0.6485, 0.0292, 0.8244], ["Si", 0.8172, 0.1137, 0.2704], ["O", 0.555, 0.3196, 0.4637], ["Si", 0.8434, 0.6417, 0.7588], ["O", 0.1306, 0.5762, 0.3587], ["O", 0.4186, 0.8446, 0.8645], ["Si", 0.1111, 0.7225, 0.5584], ["O", 0.0171, 0.998, 0.5664], ["O", 0.1158, 0.4772, 0.7503], ["O", 0.8205, 0.3406, 0.486], ["Si", 0.2089, 0.4139, 0.5376], ["Al", 0.8535, 0.1593, 0.3844], ["Si", 0.6933, 0.0902, 0.5922], ["O", 0.3291, 0.2637, 0.65], ["Si", 0.4148, 0.9807, 0.3619], ["Si", 0.0052, 0.3307, 0.8486], ["Si", 0.3196, 0.7104, 0.4901], ["O", 0.6068, 0.1079, 0.7313], ["O", 0.4729, 0.3669, 0.3779], ["O", 0.1627, 0.6997, 0.8229], ["O", 0.0016, 0.7003, 0.3959], ["O", 0.6831, 0.3002, 0.3992], ["O", 0.516, 0.0668, 0.4845], ["Si", 0.972, 0.4468, 0.7186], ["Si", 0.0511, 0.093, 0.7969], ["O", 0.7274, 0.5077, 0.5923], ["Si", 0.1458, 0.4379, 0.3613], ["Al", 0.924, 0.3795, 0.5386], ["O", 0.0071, 0.317, 0.3877], ["O", 0.9857, 0.5936, 0.9007], ["O", 0.8691, 0.2783, 0.7171], ["O", 0.0164, 0.554, 0.5583], ["O", 0.9703, 0.2044, 0.2441], ["Si", 0.6558, 0.6002, 0.5778], ["Al", 0.373, 0.185, 0.8124], ["O", 0.7756, 0.0152, 0.5682], ["O", 0.2498, 0.3081, 0.235], ["Si", 0.8603, 0.9333, 0.5904], ["O", 0.1874, 0.4121, 0.3064], ["O", 0.2213, 0.4641, 0.5981], ["O", 0.5089, 0.2545, 0.5519], ["O", 0.7815, 0.1666, 0.3256], ["Si", 0.4473, 0.0848, 0.5343], ["O", 0.6809, 0.5978, 0.7733], ["O", 0.3142, 0.3513, 0.5529], ["Si", 0.7327, 0.386, 0.453], ["O", 0.3593, 0.6964, 0.7482], ["O", 0.7735, 0.2659, 0.5817], ["O", 0.4658, 0.4858, 0.2932], ["O", 0.5679, 0.2577, 0.6547], ["Al", 0.3538, 0.4133, 0.6199], ["Si", 0.2311, 0.8069, 0.6608], ["O", 0.5297, 0.0399, 0.5773], ["O", 0.0946, 0.1014, 0.2996], ["Si", 0.1979, 0.5385, 0.6461], ["O", 0.2678, 0.7664, 0.5376], ["Al", 0.6286, 0.1789, 0.2901], ["O", 0.2824, 0.4837, 0.6827], ["O", 0.4471, 0.1016, 0.8436], ["O", 0.2195, 0.7048, 0.4445], ["O", 0.0574, 0.0774, 0.7379], ["Al", 0.7981, 0.0333, 0.8052], ["Al", 0.5798, 0.9681, 0.4524], ["O", 0.9305, 0.0453, 0.3767], ["O", 0.905, 0.9617, 0.8183], ["O", 0.8751, 0.9489, 0.6489], ["O", 0.7836, 0.0109, 0.7371], ["O", 0.9794, 0.206, 0.8073], ["O", 0.5219, 0.4207, 0.7132], ["O", 0.3992, 0.1035, 0.3929], ["O", 0.3724, 0.9583, 0.6728], ["O", 0.7069, 0.075, 0.6509], ["O", 0.3877, 0.9333, 0.7743], ["O", 0.1556, 0.759, 0.7141], ["O", 0.7855, 0.5486, 0.4538], ["O", 0.4849, 0.805, 0.4813], ["Si", 0.402, 0.4458, 0.4155], ["Si", 0.3201, 0.4523, 0.2686], ["Si", 0.9468, 0.9851, 0.3225], ["O", 0.6971, 0.1239, 0.2407], ["O", 0.5203, 0.5563, 0.612], ["O", 0.527, 0.9566, 0.3915], ["O", 0.8167, 0.784, 0.4253], ["Al", 0.649, 0.3284, 0.5984], ["Si", 0.1006, 0.9662, 0.522], ["O", 0.0459, 0.7981, 0.5243], ["Si", 0.4419, 0.0352, 0.7243], ["Al", 0.59, 0.4552, 0.3205], ["O", 0.0694, 0.0465, 0.2052], ["O", 0.0435, 0.0055, 0.4724], ["Si", 0.871, 0.7159, 0.3765], ["Al", 0.8964, 0.9709, 0.4375], ["O", 0.0378, 0.4837, 0.6616], ["O", 0.1999, 0.1413, 0.8221], ["Si", 0.7464, 0.12, 0.7074], ["O", 0.2906, 0.7045, 0.6425], ["O", 0.2566, 0.849, 0.3612], ["O", 0.8934, 0.7804, 0.7263], ["O", 0.3401, 0.3383, 0.4612], ["O", 0.4956, 0.3573, 0.8116], ["Al", 0.9065, 0.9397, 0.7109], ["Si", 0.0032, 0.5985, 0.8413], ["Al", 0.2452, 0.7526, 0.7667], ["O", 0.7634, 0.7684, 0.5726], ["O", 0.8833, 0.5251, 0.7319], ["O", 0.3951, 0.1548, 0.7337], ["O", 0.5383, 0.592, 0.4271], ["Si", 0.287, 0.5318, 0.7421], ["O", 0.6224, 0.3291, 0.298], ["O", 0.7372, 0.588, 0.352], ["O", 0.2843, 0.4712, 0.3929], ["O", 0.5956, 0.5471, 0.5195], ["O", 0.1713, 0.4277, 0.8595], ["O", 0.044, 0.3198, 0.5301], ["O", 0.4676, 0.0363, 0.307], ["O", 0.3537, 0.588, 0.2351], ["Si", 0.0997, 0.1698, 0.2444], ["O", 0.3792, 0.4826, 0.7728], ["O", 0.2775, 0.04, 0.5292], ["H", 0.149, 0.8689, 0.2772], ["H", 0.2951, 0.9561, 0.2556], ["H", 0.1161, 0.9936, 0.2149], ["H", 0.28, 0.5822, 0.2142], ["H", 0.221, 0.3918, 0.8781], ["H", 0.8859, 0.2735, 0.9209], ["H", 0.3175, 0.7833, 0.8647], ["H", 0.0134, 0.6769, 0.9202]]}, "definitions": "The barrier for holes is the channel's valence edge less the insulator's, and that for electrons is the insulator's conduction edge less the channel's. By our own rule, the glass's valence edge passes over one filled level for every 20 anions, which in oxides usually puts it 0.2 to 0.7 eV under the highest, and with nitrogen can put it further. Its conduction edge passes over up to as many empty levels that are spread over fewer than ten atoms.", "run_times": ["r²SCAN and HSE06 on the channel in our DFT code, 2 runs (3 to 12 atoms): 8 to 30 s each on 16 vCPUs (AMD EPYC, Intel Xeon).", "melt, quench and vibrations of the glass with PET-MAD, 6 runs (114 atoms): 998 to 3,211 s each on 4 vCPUs (AMD EPYC, Intel Xeon).", "r²SCAN relaxation of the glass in our DFT code, 6 runs (114 atoms): 89 to 119 s each on 16 vCPUs (AMD EPYC).", "levels of the glass in our DFT code, once with HSE06 and twice with dielectric-dependent PBE0, 6 runs (114 atoms): 182 to 553 s each on 16 vCPUs (AMD EPYC).", "melt and quench of the film with PET-MAD, 16 runs (143 atoms): 2,276 to 3,042 s each on 4 vCPUs (AMD EPYC).", "relaxation of the sheet on the film with PET-MAD and D3, 16 runs (179 atoms): 385 to 2,686 s each on 4 vCPUs (AMD EPYC).", "r²SCAN+rVV10 relaxation of the stack in our DFT code, 16 runs (179 atoms): 62 to 176 s each on 16 vCPUs (AMD EPYC, Intel Xeon)."]}